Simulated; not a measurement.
{"formula": "La2AgC2", "space_group": "C2/c", "property": "relaxed structure and formation energy", "method": {"name": "r²SCAN", "program": "dft", "known_error": "On alloys and other crystals with few anions or none in our tests, it missed measured formation enthalpies by 0.05 eV per atom and volumes by 1.5% on average. Its competing phases and elements may have used any of our builds. Put on one zero, their energies agreed within 0.13 meV per atom in nine of ten, but about one magnetic run in fifty ended in another state."}, "notes": ["The hull is built from a list of measured and predicted phases of these elements, in the same method. Most of those were relaxed by a learned potential and then loosely by DFT, which in a few left the potential's cell as it was.", "In our tests the cohesive energies of 22 transition metals missed by 0.4 eV per atom on average, and a compound carries its elements' errors in proportion.", "The states at the Fermi level are averaged over about 0.1 eV.", "The formation energy is relative to double hcp La, fcc Ag and graphite.", "Our list of phases has no other structure of this formula, so none was compared."], "structure": {"cell": {"a": 15.128, "b": 4.261, "c": 7.088, "beta": 103.71}, "sites": [["La", "8f", 0.1493, 0.1708, 0.1321], ["Ag", "4e", 0, 0.6201, 0.25], ["C", "8f", 0.2263, 0.3692, 0.5245]], "relaxed_in": "r²SCAN", "before_relaxation": {"source": "a calculated one from the Alexandria database", "space_group": "C2/c", "cell": {"a": 15.372, "b": 4.236, "c": 7.064, "beta": 103.85}, "sites": [["La", "8f", 0.1508, 0.1681, 0.1317], ["Ag", "4e", 0, 0.6103, 0.25], ["C", "8f", 0.2264, 0.3708, 0.5247]]}}, "values": {"formation_energy_eV_per_atom": -0.3, "energy_above_hull_meV_per_atom": 6, "cohesive_energy_eV_per_atom": 5.49, "band_gap_eV": 0.0, "states_at_fermi_level_per_eV_per_atom": 0.55, "unenhanced_sommerfeld_coefficient_mJ_per_K2_per_mol_of_atoms": 1.29, "density_g_per_cm3": 6.13, "volume_Å3_per_atom": 22.19, "magnetic_order": "none", "dimensions_of_bonding": 3, "is_polar": false, "nearest_neighbours_Å": {"C–C": 1.33, "La–C": 2.49, "La–Ag": 3.21}, "neighbours": {"La": "5 C at 2.49 to 2.88 Å, 3 Ag (1 at 3.21, 1 at 3.22 and 1 at 3.49 Å) and 5 La (2 at 3.77, 2 at 3.83 and 1 at 4.00 Å)", "Ag": "6 La (2 at 3.21, 2 at 3.22 and 2 at 3.49 Å) and 2 Ag at 3.69 Å", "C": "1 C at 1.33 Å and 5 La at 2.49 to 2.88 Å"}, "lowest_mixture_of_other_formulas": [{"formula": "La4C7", "space_group": "P2_1/c", "share_of_atoms": 0.629, "formation_energy_eV_per_atom": -0.325, "structure_is_by_analogy": true}, {"formula": "LaAg", "space_group": "Pnma", "share_of_atoms": 0.286, "formation_energy_eV_per_atom": -0.268, "structure_is_by_analogy": true}, {"formula": "LaAg2", "space_group": "Imma", "share_of_atoms": 0.086, "formation_energy_eV_per_atom": -0.3, "structure_is_from": "the Materials Project"}], "energy_above_that_mixture_meV_per_atom": 6}, "notes_on_the_results": {"notes": ["DFT reaches this structure both by itself and after a learned potential has taken the relaxation's first steps. No distortion of lower symmetry was looked for, except any that an order of spins or orbitals brings, so the crystal may be unstable against one.", "Through its 5 C, La shares faces with 2 La, edges with 5 La, and corners with 4 La (La–C–La 108 to 115°). That count leaves out Ag.", "No lower state came from starting with parallel spins."]}, "run_times": {"relaxation_and_ground_state": ["The learned potential PET-MAD, first guess at the structure, which DFT may not use (10 atoms): 12 s on 4 vCPUs (AMD EPYC).", "r²SCAN single point, 3 runs (10 atoms): from 15 s (160 k-points, light settings) to 22 s (48 k-points, spin-polarised) on 4 vCPUs (AMD EPYC), summing to 58 s.", "r²SCAN single point, 3 runs (10 atoms): from 9 s (160 k-points, spin-polarised, light settings) to 15 s (432 k-points) on 16 vCPUs (AMD EPYC), summing to 36 s.", "r²SCAN relaxation, 2 runs (10 atoms): 8 s (80 k-points, 4 steps) and 13 s (200 k-points, 5 steps) on 16 vCPUs (AMD EPYC).", "r²SCAN single point with band energies (10 atoms, 225 k-points, bands at 282 k-points): 18 s on 16 vCPUs (AMD EPYC).", "Together these used 25 vCPU-minutes."]}}